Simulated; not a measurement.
{"formula": "YMn6Ga2Sn4", "space_group": "P6/mmm", "property": "orbital make-up of the electronic states", "method": {"name": "r²SCAN, with Löwdin's projections of the states", "program": "our DFT code", "known_error": "In our tests on 61 crystals, our DFT code and VASP agreed within 0.05 eV on a centre and 1 point on a share nine times in ten, but another choice of orbitals often changes a share by 10 to 60% of itself, and typically moves a centre by 0.1 eV, or by 0.3 for an early metal's d and 0.7 for a metal's p."}, "notes": ["Our DFT code projects the states on free atoms' orbitals, made orthogonal by Löwdin's method, and our own script averages over energy, so counts and shares are approximate.", "A shell's centre is the mean energy of the middle 80% of its filled states, over all its element's atoms, and its marks are the means around their 10% and 90% points. Its count includes its share of the bonds, so a formally empty shell has one too.", "Energies are from the Fermi level, and states are counted down to −12 eV, or −17 for Y 4d, Ga 4s, Ga 4p, Sn 5s and Sn 5p. A shell may have gaps between its marks, so its centre is a mean and needn't be a level. Weight in a distant band can pull a mark far out, and the centre too.", "Densities of states are of both spins, and are converged to about 5%, except beside narrow peaks and in dips. Those at the Fermi level are averaged over about 0.1 eV, so beside a steep edge they take in its tail.", "The rest of the states lies in shells that aren't named, such as most elements' outer s, or in no orbital, as between the atoms. Most metals' empty p shells aren't projected on, so their neighbours' counts and shares take in part of that weight.", "The d shell of Y is wide enough to take in part of the neighbours' states, so its weight in the filled states and at the Fermi level can be too high.", "These states are calculated without spin–orbit coupling, which would split Sn 5p.", "The remaining notes are on the crystal's structure and ground state.", "r²SCAN puts grey tin, the reference for Sn, about 0.1 eV per atom too far below white tin, the metal (against the real difference in Mehl et al., arXiv:2010.07168). So a metal's formation energy can be about 0.1 eV too high for each Sn atom, as our fit to measured intermetallics also finds, with a wide scatter. That changes its energy above the hull only where elemental Sn is a competing phase.", "r²SCAN can give a metal moments that are too large, or that the real one lacks, and can choose the wrong order.", "r²SCAN's large moments on Mn made several metals' volumes over 5% too large in our tests."], "caution": "The crystal's structure or ground state is in some doubt; see the notes after the results.", "structure": {"cell": {"a": 5.582, "c": 8.936}, "sites": [["Y", "1a", 0, 0, 0], ["Mn", "6i", 0.5, 0, 0.2311], ["Ga", "2c", "1/3", "2/3", 0], ["Sn", "2d", "1/3", "2/3", 0.5], ["Sn", "2e", 0, 0, 0.3358]], "relaxed_in": "r²SCAN", "starting_structure": "a guess, made by putting other elements into another crystal's structure, and relaxing or resizing it with learned potentials"}, "values": {"filled_shells": {"Y 4d": {"electrons_per_atom": 2.3, "centre_eV": -2.33, "lower_mark_eV": -6.8, "upper_mark_eV": -0.3}, "Mn 3d": {"electrons_per_atom": 5.6, "centre_eV": -2.91, "lower_mark_eV": -4.4, "upper_mark_eV": -1.0}, "Ga 4s": {"electrons_per_atom": 1.3, "centre_eV": -6.91, "lower_mark_eV": -8.7, "upper_mark_eV": -3.2}, "Ga 4p": {"electrons_per_atom": 2.7, "centre_eV": -2.82, "lower_mark_eV": -6.1, "upper_mark_eV": -0.7}, "Sn 5s": {"electrons_per_atom": 1.5, "centre_eV": -7.41, "lower_mark_eV": -10.3, "upper_mark_eV": -2.6}, "Sn 5p": {"electrons_per_atom": 2.9, "centre_eV": -3.23, "lower_mark_eV": -7.4, "upper_mark_eV": -0.8}}, "states_at_the_fermi_level_per_eV_per_atom": 0.41, "mean_states_per_eV_per_atom_in_ranges_from_the_fermi_level": {"−1.5 to 0 eV": 0.56, "−0.3 to 0 eV": 0.54, "0 to 0.3 eV": 0.49, "0 to 1.5 eV": 0.57}, "shares_at_the_fermi_level_percent": {"Mn 3d": 49, "Sn 5p": 19, "Y 4d": 10, "Ga 4p": 9, "Sn 5s": 3, "Ga 4s": 1, "the rest": 8}, "states_at_the_fermi_level_per_eV_per_atom_of_its_element": {"Y 4d": 0.55, "Mn 3d": 0.44, "Ga 4s": 0.034, "Ga 4p": 0.24, "Sn 5s": 0.043, "Sn 5p": 0.26}}, "ground_state": {"method": "r²SCAN", "program": "our DFT code", "energy_above_hull_meV_per_atom": 16, "magnetic_order": "ferromagnetic", "kind_of_order_is_decided_in_this_method": false}, "notes_on_the_results": {"notes": ["Within 1.5 eV of the Fermi level the density of states, per eV and atom and averaged over about 0.1 eV, is highest (0.89) at +0.40 eV. It stays above half of that from +0.08 to +0.93 eV. Within 1.5 eV of the Fermi level it is lowest (0.38) at +1.05 eV.", "The remaining notes are on the crystal's structure and ground state.", "The magnetic order is undecided, since the lowest states are too close to rank with confidence."]}, "run_times": {"this_property": ["Our DFT code, r²SCAN single point with density of states (13 atoms, 256 k-points, 1,568-point k-mesh for the density of states, spin-polarised): 53 s on 16 vCPUs (AMD EPYC)."]}}